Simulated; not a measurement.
{"material": "amorphous SiO₂/largely crystalline HfO₂ with an oxide layer of 75% Cs and 25% Pb", "family": "dipole layers between amorphous silica and largely crystalline hafnia", "design": {"dopant": "Cs", "codopant": "Pb", "share": 25}, "added_cations_1e14_per_cm2": {"Cs": 5.44, "Pb": 1.81}, "method": "Learned potentials made this structure. NEP89 quenched the two films, and PET-MAD relaxed them, and then, with every mass set to 25 u, melted the middle of the stack at 5000 K, held it at 3200 K for 4.5 ps, cooled it to 1400 K in 9 ps and then to 100 K, and relaxed it. r²SCAN at 500 eV (PAW, Γ point, dipole correction) then relaxed it for up to 12 steps, towards 0.12 eV/Å. Atoms tagged 0 stayed where the potentials put them, and those tagged 2 moved as one body. The undoped stacks' and crystalline oxides' values were calculated beforehand in the DFT code, with the same PAW files. A threshold shift is the vacuum step of a blank, which is the same stack with a layer of HfO₂, less this stack's.", "check_against_measurements": "This method missed its check: for six elements, differences between mean shifts were 0.32 V off, where 0.25 was allowed and predicting no change gives 0.44. That supports a large change's direction, and not its size. The other quantities are unchecked. No measured shift was compared for Cs. No measured shift was compared for Pb.", "limits": "There is no silicon channel, gate metal or fixed charge, and the layer was put at the interface by hand. The potentials have no explicit long-range electrostatics. PET-MAD's energies favour large dipoles more than r²SCAN's do, so it probably exaggerates differences between layers. The slab's free faces can set its gap. The melt's height is fixed by an assumed volume for each oxide, which the added thickness mostly repeats.", "note": "This is one small glass. Its step scatters from glass to glass by 0.6 to 1.2 V, depending on the layer, so only the mean of many is a prediction. A state's shares are as the DFT code divides it among the atoms, and another division would give other shares.", "zero_of_the_shifts": "The blank only adds HfO₂ to HfO₂, which should shift nothing, yet its vacuum step lies 0.26 ± 0.05 V from that of the stack with no layer, for an unknown cause. So the zero of these shifts is unsure by about that much, and those from the blank were mostly more negative than the measured ones.", "threshold_shift_of_all_cells_V": {"mean": -2.036, "standard_error": 0.105, "cells": 127, "mean_from_the_stack_with_no_layer": -1.767}, "r2SCAN": {"vacuum_step_hafnia_less_silica_eV": 0.086, "slab_gap_eV": 2.256, "highest_filled_state_shares": {"O": 0.91, "Si": 0.0, "Hf": 0.06, "Cs": 0.02, "Pb": 0.0}, "lowest_empty_state_shares": {"O": 0.35, "Si": 0.02, "Hf": 0.02, "Cs": 0.06, "Pb": 0.56}, "threshold_shift_V": -1.763, "largest_force_left_eV_per_angstrom": 0.519, "dopants": {"Cs": {"effective_coordination_number": 4.43, "oxygen_bond_angstrom": 2.959, "share_of_its_oxygens_on_Si": 0.62, "share_of_its_oxygens_on_Hf": 0.48}, "Pb": {"effective_coordination_number": 2.84, "oxygen_bond_angstrom": 2.288, "share_of_its_oxygens_on_Si": 0.4, "share_of_its_oxygens_on_Hf": 0.6}}, "Si_O_Si_bridges": 44, "oxygens_on_one_Si": 8, "O_O_bonds": 0}, "structure_from_the_learned_potentials": {"cell_angstrom": [10.5, 10.5, 30.0], "elements": "O O O O Si O O Si Si Si O O Si O O O O Si Si O O O O O Si Si O Si O O O O O Si Si Si O Si Si Si Si O O O O O O Si O O O O O O O O O O Si Si Si O O Si O O Si O O O Si O O O Hf O O Hf O O O Hf O O Hf O Hf Hf O O O O Hf Hf Hf O O O Hf Hf O O O O O O O Hf Hf Hf Hf O O Hf Hf O O O O Hf O O Hf Hf O Hf O Hf O O O Hf O O O O O O Hf O O O O O O O Cs O Cs Pb Pb Cs Cs Cs O O Cs", "tags": "0100101111100111011011101001101010000000011100100110101000010000011011102121121212222122211211122112222222111111122211111211211212121212222212111111111111111", "positions_angstrom": [[6.782, 2.084, 7.324], [9.505, 6.363, 10.198], [2.41, 1.189, 8.121], [6.141, 0.869, 5.084], [5.683, 6.206, 10.87], [6.708, 7.78, 6.352], [5.787, 7.524, 11.799], [0.126, 0.017, 11.229], [0.365, 5.723, 9.52], [6.848, 8.788, 11.799], [2.86, 4.11, 12.155], [4.824, 8.987, 5.205], [7.979, 6.825, 6.77], [4.907, 2.216, 11.832], [4.552, 6.196, 9.724], [1.45, 6.88, 9.954], [10.348, 5.186, 8.006], [2.535, 0.331, 9.512], [8.234, 7.185, 9.657], [9.706, 1.882, 7.726], [1.489, 0.728, 10.693], [7.728, 8.764, 13.132], [7.061, 6.089, 10.012], [5.014, 4.557, 7.521], [5.286, 0.902, 10.904], [10.426, 5.354, 6.39], [1.465, 5.712, 5.938], [1.239, 4.653, 12.086], [2.216, 9.316, 9.084], [2.702, 5.34, 8.216], [0.781, 4.46, 10.468], [10.083, 3.88, 5.834], [10.175, 0.425, 12.71], [9.359, 0.531, 8.56], [7.016, 2.098, 5.711], [4.957, 0.007, 5.812], [5.346, 5.989, 5.262], [6.513, 0.741, 8.181], [1.21, 9.049, 7.844], [5.143, 7.518, 5.872], [9.977, 2.309, 6.18], [7.793, 8.534, 10.47], [0.223, 8.822, 11.362], [0.279, 3.877, 13.037], [9.336, 6.486, 5.895], [7.905, 10.429, 8.199], [3.965, 0.38, 10.203], [2.366, 6.455, 7.089], [0.948, 1.643, 5.845], [6.001, 10.21, 11.752], [6.273, 1.3, 9.689], [7.331, 5.355, 6.96], [2.751, 8.404, 11.981], [8.602, 1.874, 5.371], [4.062, 3.624, 9.827], [1.222, 7.476, 7.634], [6.362, 3.542, 5.311], [3.753, 7.246, 6.735], [2.174, 0.802, 6.525], [7.635, 4.79, 17.364], [5.979, 4.816, 6.24], [10.334, 9.829, 8.119], [5.356, 10.391, 7.41], [4.13, 4.898, 8.837], [1.809, 9.721, 6.497], [5.424, 4.834, 11.754], [4.248, 3.698, 11.45], [3.577, 0.885, 5.704], [9.5, 0.624, 10.174], [7.636, 3.718, 16.213], [1.541, 7.615, 11.414], [8.545, 7.534, 8.09], [7.65, 5.595, 23.09], [9.36, 4.236, 20.944], [2.398, 6.714, 23.386], [0.568, 4.462, 19.158], [2.392, 7.03, 21.259], [9.4, 1.462, 23.388], [9.769, 10.007, 17.723], [7.648, 8.121, 22.898], [5.955, 4.248, 20.925], [4.148, 4.13, 24.486], [4.14, 2.873, 22.903], [5.898, 8.086, 24.849], [2.398, 1.465, 23.388], [1.139, 6.306, 12.385], [5.9, 6.712, 23.381], [4.148, 9.379, 24.484], [2.401, 5.28, 24.916], [9.533, 9.45, 20.71], [2.183, 10.399, 17.457], [0.645, 8.12, 22.9], [7.628, 8.347, 20.79], [2.59, 0.548, 19.268], [4.11, 3.167, 20.745], [5.902, 5.278, 24.91], [0.646, 2.871, 22.905], [5.882, 9.497, 21.203], [5.894, 0.436, 19.776], [5.899, 1.463, 23.386], [9.399, 2.835, 24.858], [2.396, 8.087, 24.856], [5.898, 0.027, 24.913], [2.4, 0.029, 24.914], [4.148, 0.348, 23.094], [7.648, 2.87, 22.902], [0.628, 1.548, 19.284], [9.445, 5.705, 19.45], [7.68, 3.09, 20.759], [0.657, 3.062, 20.726], [4.108, 8.344, 20.742], [5.905, 1.744, 21.296], [0.597, 7.142, 19.122], [0.648, 9.376, 24.485], [7.649, 9.375, 24.483], [9.399, 0.025, 24.914], [4.154, 7.017, 19.256], [5.838, 7.002, 21.23], [9.443, 6.937, 21.242], [9.262, 0.447, 19.386], [7.716, 4.346, 19.003], [7.649, 0.346, 23.096], [2.414, 5.636, 19.121], [5.8, 5.746, 19.498], [9.398, 8.084, 24.852], [0.668, 8.185, 20.849], [2.369, 4.208, 20.864], [7.65, 4.129, 24.483], [7.453, 9.716, 19.249], [9.398, 5.278, 24.912], [7.633, 6.938, 19.409], [0.649, 4.127, 24.489], [2.455, 1.706, 21.196], [5.898, 2.838, 24.854], [2.159, 9.483, 20.48], [0.649, 0.344, 23.095], [0.651, 5.593, 23.096], [2.397, 2.837, 24.86], [9.401, 6.712, 23.383], [4.14, 8.123, 22.9], [9.354, 1.704, 21.231], [4.148, 5.597, 23.095], [4.318, 9.775, 19.248], [7.598, 1.689, 19.253], [4.255, 1.792, 19.202], [6.255, 5.68, 17.451], [8.648, 5.384, 14.186], [9.001, 5.722, 17.372], [3.304, 10.232, 13.908], [0.884, 8.674, 17.117], [9.835, 8.987, 13.62], [8.498, 3.296, 11.022], [7.262, 8.379, 16.77], [0.24, 3.055, 16.54], [2.354, 5.541, 17.273], [4.186, 4.486, 19.147], [4.357, 3.831, 16.274]]}, "structure_after_r2SCAN": {"cell_angstrom": [10.5, 10.5, 30.0], "elements": "O O O O Si O O Si Si Si O O Si O O O O Si Si O O O O O Si Si O Si O O O O O Si Si Si O Si Si Si Si O O O O O O Si O O O O O O O O O O Si Si Si O O Si O O Si O O O Si O O O Hf O O Hf O O O Hf O O Hf O Hf Hf O O O O Hf Hf Hf O O O Hf Hf O O O O O O O Hf Hf Hf Hf O O Hf Hf O O O O Hf O O Hf Hf O Hf O Hf O O O Hf O O O O O O Hf O O O O O O O Cs O Cs Pb Pb Cs Cs Cs O O Cs", "tags": "0100101111100111011011101001101010000000011100100110101000010000011011102121121212222122211211122112222222111111122211111211211212121212222212111111111111111", "positions_angstrom": [[6.782, 2.084, 7.324], [9.442, 6.314, 10.223], [2.41, 1.189, 8.121], [6.141, 0.869, 5.084], [5.675, 6.211, 10.866], [6.708, 7.78, 6.352], [5.83, 7.485, 11.858], [0.125, -0.016, 11.241], [0.298, 5.677, 9.548], [6.866, 8.78, 11.841], [2.898, 4.077, 12.112], [4.824, 8.987, 5.205], [7.979, 6.825, 6.77], [4.967, 2.224, 11.824], [4.515, 6.19, 9.742], [1.342, 6.876, 9.921], [10.348, 5.186, 8.006], [2.521, 0.32, 9.516], [8.212, 7.179, 9.662], [9.706, 1.882, 7.726], [1.465, 0.707, 10.667], [7.696, 8.826, 13.196], [6.998, 6.128, 9.94], [5.014, 4.557, 7.521], [5.278, 0.88, 10.904], [10.426, 5.354, 6.39], [1.465, 5.712, 5.938], [1.294, 4.622, 12.04], [2.248, 9.306, 9.053], [2.702, 5.34, 8.216], [0.8, 4.43, 10.449], [10.083, 3.88, 5.834], [10.208, 0.53, 12.694], [9.359, 0.531, 8.56], [7.016, 2.098, 5.711], [4.957, 0.007, 5.812], [5.346, 5.989, 5.262], [6.513, 0.741, 8.181], [1.21, 9.049, 7.844], [5.143, 7.518, 5.872], [9.977, 2.309, 6.18], [7.805, 8.517, 10.512], [0.269, 8.833, 11.387], [0.365, 3.846, 13.02], [9.336, 6.486, 5.895], [7.905, 10.429, 8.199], [3.938, 0.425, 10.212], [2.366, 6.455, 7.089], [0.948, 1.643, 5.845], [5.995, 10.183, 11.732], [6.26, 1.269, 9.685], [7.331, 5.355, 6.96], [2.847, 8.307, 11.803], [8.602, 1.874, 5.371], [4.091, 3.604, 9.796], [1.222, 7.476, 7.634], [6.362, 3.542, 5.311], [3.753, 7.246, 6.735], [2.174, 0.802, 6.525], [7.822, 3.939, 16.448], [5.979, 4.816, 6.24], [10.334, 9.829, 8.119], [5.356, 10.391, 7.41], [4.13, 4.898, 8.837], [1.809, 9.721, 6.497], [5.428, 4.837, 11.738], [4.288, 3.681, 11.414], [3.577, 0.885, 5.704], [9.494, 0.601, 10.176], [7.888, 2.985, 15.195], [1.512, 7.623, 11.376], [8.545, 7.534, 8.09], [7.772, 4.695, 22.19], [9.474, 3.348, 20.081], [2.52, 5.814, 22.487], [0.709, 3.595, 18.303], [2.521, 6.093, 20.307], [9.522, 0.563, 22.488], [9.738, 9.255, 16.561], [7.77, 7.222, 21.998], [6.102, 3.343, 20.006], [4.27, 3.231, 23.587], [4.262, 1.974, 22.004], [6.021, 7.187, 23.95], [2.52, 0.566, 22.488], [1.197, 6.274, 12.347], [6.022, 5.813, 22.482], [4.27, 8.48, 23.584], [2.523, 4.38, 24.016], [9.732, 8.562, 19.639], [2.172, 9.231, 16.758], [0.767, 7.221, 22.0], [7.774, 7.454, 19.904], [2.685, -0.408, 18.46], [4.235, 2.242, 19.854], [6.024, 4.379, 24.01], [0.769, 1.972, 22.005], [6.011, 8.604, 20.306], [6.012, -0.47, 18.89], [6.022, 0.564, 22.486], [9.521, 1.936, 23.958], [2.518, 7.188, 23.956], [6.021, -0.872, 24.013], [2.522, -0.87, 24.014], [4.27, -0.551, 22.194], [7.77, 1.971, 22.002], [0.759, 0.63, 18.371], [9.567, 4.807, 18.611], [7.817, 2.174, 19.86], [0.774, 2.148, 19.834], [4.26, 7.434, 19.861], [6.014, 0.852, 20.386], [0.702, 6.288, 18.242], [0.77, 8.476, 23.585], [7.771, 8.476, 23.583], [9.522, -0.874, 24.015], [4.319, 6.122, 18.345], [5.964, 6.103, 20.33], [9.581, 6.077, 20.343], [9.366, -0.425, 18.369], [7.925, 3.423, 18.06], [7.772, -0.554, 22.196], [2.565, 4.75, 18.307], [5.928, 4.834, 18.621], [9.52, 7.185, 23.953], [0.819, 7.325, 19.994], [2.496, 3.289, 19.99], [7.772, 3.23, 23.583], [7.584, 8.817, 18.363], [9.52, 4.379, 24.012], [7.746, 6.023, 18.552], [0.772, 3.228, 23.589], [2.566, 0.798, 20.292], [6.02, 1.939, 23.954], [2.364, 8.597, 19.745], [0.772, -0.555, 22.195], [0.773, 4.694, 22.196], [2.52, 1.938, 23.96], [9.523, 5.812, 22.483], [4.262, 7.224, 22.0], [9.464, 0.794, 20.28], [4.27, 4.697, 22.195], [4.459, 8.845, 18.322], [7.692, 0.796, 18.324], [4.33, 0.857, 18.302], [6.398, 4.752, 16.565], [9.016, 5.724, 13.756], [9.149, 4.937, 16.533], [3.84, 8.988, 14.057], [0.892, 7.535, 16.307], [9.769, 9.298, 14.002], [8.25, 2.584, 12.201], [6.91, 7.484, 16.105], [0.515, 2.468, 15.573], [2.462, 4.776, 16.437], [4.299, 3.58, 18.261], [4.443, 3.06, 15.36]]}, "run_times": ["melt and quench of 2 cells with the learned potential PET-MAD, 64 runs (157 atoms): 2,016 to 4,639 s each on 4 vCPUs (AMD EPYC, Intel Xeon).", "r²SCAN relaxation, 127 runs (157 atoms): 111 to 1,214 s each on 16 vCPUs (AMD EPYC, Intel Xeon).", "HSE06 single point, 4 runs (157 atoms): 427 to 659 s each on 16 vCPUs (AMD EPYC)."]}